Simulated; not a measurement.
{"formula": "Ag5SbSe5", "space_group": "C2/m", "property": "band gap", "method": {"name": "HSE06, without phonons or spin–orbit coupling, but for the values that name the coupling", "program": "dft", "known_error": "In our tests HSE06 closed several narrow gaps, of up to 0.3 eV, and an optical one of 0.75 eV. A zero can also be false where the real crystal has a lower symmetry."}, "notes": ["The calculation keeps the crystal's symmetry, so it could miss a gap that needs orbitals or charges to order, or atoms to pair."], "structure": {"cell": {"a": 12.441, "b": 5.449, "c": 7.794, "beta": 107.81}, "sites": [["Ag", "2a", 0, 0, 0], ["Ag", "4i", 0.335, 0, 0.6751], ["Ag", "4i", 0.3459, 0, 0.1581], ["Sb", "2c", 0, 0, 0.5], ["Se", "2d", 0, 0.5, 0.5], ["Se", "4i", 0.1555, 0, 0.3084], ["Se", "4i", 0.1705, 0, 0.8376]], "relaxed_in": "r²SCAN", "starting_structure": "a calculated one from the Alexandria database"}, "values": {"band_gap_eV": 0.0, "band_gap_with_spin_orbit_eV": 0.0}, "ground_state": {"method": "r²SCAN", "program": "dft", "energy_above_hull_meV_per_atom": 59, "band_gap_eV": 0.0, "band_gap_with_spin_orbit_eV": 0.0, "magnetic_order": "none"}, "notes_on_the_results": {"notes": ["When HSE06 is made self-consistent with spin–orbit coupling, there is still no gap."]}, "run_times": {"this_property": ["HSE06 single point with band energies (11 atoms, 75 k-points, bands at 14 k-points): 46 s on 16 vCPUs (AMD EPYC).", "HSE06 single point (11 atoms, 75 k-points): 26 s on 16 vCPUs (AMD EPYC).", "r²SCAN+SOC single point with band energies (11 atoms, 120 k-points, with a search for the band edges over many further k-points): 59 s on 16 vCPUs (AMD EPYC).", "HSE06+SOC single point with band energies (11 atoms, 75 k-points, bands at 5 k-points): 4.7 min on 32 vCPUs (AMD EPYC).", "Together these used 3.1 vCPU-hours."]}}